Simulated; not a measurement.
{"formula": "WS2", "space_group": "P6_3/mmc", "property": "point defect", "of": {"defect": "interstitial Cl"}, "method": {"name": "r²SCAN+rVV10 supercell at one k-point, searched from several starting structures in PBEsol, corrected for its size, and set against HSE06's band edges, with the energies of the states that are stable or nearly so from a larger supercell of 114 atoms", "program": "VASP 6.6.1, with our DFT code for the band edges and the permittivity, and pydefect 0.10.1 for the correction", "known_error": "This sort of defect wasn't checked systematically, but donors' levels deeper than 0.1 eV were 0.4 eV from measured ones on average, and anion vacancies' 0.6 eV; formation energies were 0.5 eV off for Schottky and Frenkel pairs, nearly all in halides, and a like calculation of neutral oxygen vacancies was 0.8 eV off; those tests had no larger supercell."}, "notes": ["Charges from +1 to −1 were calculated, in a supercell of 54 atoms whose images lie 9.5 Å apart. There, at one mean-value k-point, away from Γ, VASP relaxed eleven defect structures with PBEsol, and then, with r²SCAN+rVV10, the best at each charge that the defect held. A relaxation stops, often at its first step in the second functional, once it is predicted to gain under 4 meV more in the first or 8 meV in the second, and that gain is counted. One that runs out of steps may have up to 50 meV left. The size correction (after Kumagai and Oba) uses a static permittivity of 5.4 to 13.3 by axis.", "Only its likeliest places were calculated, so a lower one may have been missed. Only the nearest neighbours are listed, so longer bonds may be left out.", "The remaining notes are on the crystal's structure and ground state.", "The gap in r²SCAN+rVV10 is typically 20 to 30% too narrow, by our tests."], "caution": "Some of these results are doubtful; see the notes after them.", "values": {"host_band_gap_eV": 1.58, "stable_charges": [1, -1], "transition_levels": [{"charges": "+1/-1", "above_valence_band_eV": 0.4, "below_conduction_band_eV": 1.17}], "formation_energy_with_fermi_level_at_valence_band_top_eV": {"+1": 3.74, "-1": 4.55}, "formation_energy_with_fermi_level_in_mid_gap_eV": 3.76, "growth_for_these_energies": {"favours_the_defect": "most", "chemical_potentials_from_elements_at_0_K_eV": {"Cl": -1.2}, "in_equilibrium_with": ["Cl₂ gas at 1000 K and 1 bar"]}}, "structure": {"cell": {"a": 3.17, "c": 12.492}, "sites": [["W", "2c", "1/3", "2/3", 0.25], ["S", "4f", "1/3", "2/3", 0.6249]], "relaxed_in": "r²SCAN+rVV10", "starting_structure": "a measured one from the Crystallography Open Database"}, "ground_state": {"method": "r²SCAN+rVV10", "program": "our DFT code", "energy_above_hull_meV_per_atom": 0, "magnetic_order": "none"}, "notes_on_the_results": {"notes": ["Aligned by the mean electrostatic potential, HSE06's valence-band top lies 0.23 eV below r²SCAN+rVV10's, and its conduction-band bottom 0.20 eV above r²SCAN+rVV10's, whose gap is 1.15 eV with the supercell's settings. These values leave out spin–orbit coupling, which narrows the ground state's gap by 0.05 eV. Unless it is said below, a deep level stays put while those edges move, so its depth changes by that edge's shift.", "With r²SCAN+rVV10, VASP also relaxed the states that are stable or nearly so in a larger supercell, of 114 atoms whose images lie 13.8 Å apart, and corrected them likewise. That changed their energies by +0.04 eV at +1, +0.07 eV at 0 and +0.23 eV at −1. The results include those changes, while the structures and any other state's energy are the first cell's. Counting from the valence-band top, the first cell alone gave (+1/−1) at 0.31 eV. A still larger cell might move the formation energy by up to as much again, either way.", "The level (+1/−1) takes more than one electron at once (negative U), and there the charge 0 lies 0.31 eV higher by a hydrogen-like estimate.", "At a charge of −1, it has 6 S at 2.62 Å. At a charge of +1, it has 1 S at 1.91 Å.", "From its element at 0 K, whatever else that would form, it costs 1.20 eV less.", "Cl₂ is taken as no richer than at 1000 K and 1 bar, and all else is at 0 K. The supercell's shape and volume were held, and the strain around this Cl reaches its images, so the formation energies may be too high or too low.", "The functionals r²SCAN+rVV10 and HSE06 agree that this defect can turn positive (a donor level) or negative (an acceptor level), and that it is stable at a charge of +1 and −1. A level counts here however deep it is, and needn't dope the crystal. The one level that can be compared is (+1/−1): r²SCAN+rVV10 and HSE06 put it 25% and 28% of the way up their gaps, and differ by 3% of the gap. These results aren't independent: the hybrid starts from r²SCAN+rVV10's structures and spins and tries no other charge, and r²SCAN+rVV10 takes HSE06's band edges. The defect wasn't calculated in DD-RSH-CAM.", "Across a series of dopants between the atoms in this crystal, r²SCAN+rVV10, HSE06 and DD-RSH-CAM only partly agree on the trend of the levels that all three give as values. Among 6 dopants, 10 pairs of those levels have the same charges and lie at least 5% of the gap apart in some functional, and all three put 7 of these pairs in the same order. That leaves out any level that one of them doesn't settle, on which they may agree less. On whether a dopant can turn positive, negative, both or neither anywhere in the gap, they agree for 10 of the 11 whose stable charges all three give."]}, "run_times": {"this_property": ["Our DFT code, r²SCAN single point, 2 runs (6 atoms): 5 s (98 k-points) and 5 s (432 k-points) on 4 vCPUs (AMD EPYC).", "Our DFT code, r²SCAN single point with band energies, 4 runs (6 atoms): from 4 s (98 k-points, bands at 7 k-points) to 5 s (98 k-points, bands at 21 k-points) on 4 vCPUs (AMD EPYC), summing to 18 s.", "Our DFT code, HSE06 single point with band energies (6 atoms, 243 k-points, bands at 4 k-points): 33 s on 16 vCPUs (AMD EPYC).", "Our DFT code, r²SCAN DFPT Γ-point phonons, permittivity and Born charges with their ground state (6 atoms, 243 k-points, further k-points of its own for the field's response): 18 s on 16 vCPUs (AMD EPYC).", "pydefect, finite-size charge corrections, 13 runs: 2 to 4 s each on 4 vCPUs (AMD EPYC), summing to 38 s.", "Its runs, timed or not, include those on the perfect crystal, and any on an element, but not those behind its hull of competing phases."]}}